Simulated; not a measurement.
{"formula": "CaAg3Zn2", "space_group": "Cmcm", "property": "electric field gradients and quadrupole couplings", "method": {"name": "r²SCAN", "program": "dft", "known_error": "In our tests on 74 crystals, 83 quadrupole couplings of various elements lay typically 10% from the measured ones, and within 25% four times in five, though small ones can be far off."}, "notes": ["The gradients are for atoms at rest. Vzz is the tensor's principal value of largest size. A coupling is the size of eQVzz/h, for the isotope's tabulated quadrupole moment Q (Stone, IAEA, INDC(NDS)-0833, 2021). A site's number counts its element's sites in the structure's order."], "caution": "Some of these results are doubtful; see the notes after them.", "structure": {"cell": {"a": 10.084, "b": 9.01, "c": 5.235}, "sites": [["Ca", "4c", 0, 0.1786, 0.25], ["Ag", "4c", 0, 0.5454, 0.25], ["Ag", "8g", 0.1865, 0.767, 0.25], ["Zn", "8e", 0.2661, 0, 0]], "relaxed_in": "r²SCAN", "starting_structure": "a calculated one from the Alexandria database"}, "values": {"sites": {"Ca": {"Vzz_1e21_V_per_m2": 1.52, "asymmetry": 0.78, "isotope": "43Ca", "quadrupole_coupling_size_MHz": 1.5, "highest_NQR_line_MHz": 0.301}, "Ag1": {"Vzz_1e21_V_per_m2": 5.4, "asymmetry": 0.49}, "Ag2": {"Vzz_1e21_V_per_m2": -7.0, "asymmetry": 0.93}, "Zn": {"Vzz_1e21_V_per_m2": -1.69, "asymmetry": 0.93, "Vzz_axis": "at 18° to its shortest bond (to Ag)", "isotope": "67Zn", "quadrupole_coupling_size_MHz": 5.0, "highest_NQR_line_MHz": 1.34}}}, "ground_state": {"method": "r²SCAN", "program": "dft", "energy_above_hull_meV_per_atom": 36, "magnetic_order": "none"}, "notes_on_the_results": {"notes": ["At Zn, a coarser mesh of k-points changes the gradient by 7%.", "At Ca, Ag1 and Ag2, a coarser mesh of k-points may change the gradient by up to a quarter, or by 0.04 × 10²¹ V/m² where it is small.", "Where the asymmetry is near 1, Vzz's sign and axis say little."]}, "run_times": {"this_property": ["r²SCAN single point with electric field gradients (12 atoms, 768 k-points): 13 s on 16 vCPUs (AMD EPYC).", "r²SCAN single point with electric field gradients (12 atoms, 360 k-points): 32 s on 4 vCPUs (Intel Xeon).", "Together these used 5.6 vCPU-minutes."]}}